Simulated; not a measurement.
{"formula": "MoBr3", "space_group": "Pmmn", "property": "relaxed structure and ground state", "method": {"name": "optB88-vdW", "program": "VASP 6.6.1", "in_general": "The crystal is relaxed with density functional theory in VASP, a plane-wave PAW code, using optB88-vdW, a nonlocal van der Waals functional, with spin. DFT starts from a learned potential's guess (PET-MAD or PET-OMat) where that lies near the starting structure, and from the starting structure too where the guess goes far. A few collinear magnetic orders are tried wherever a moment survives, and the relaxation keeps the starting symmetry unless such an order lowers it. All this is at 0 K, for perfectly ordered crystals, without zero-point energy, spin–orbit coupling or a Hubbard U. VASP gives the energies, forces and stresses, and our own optimiser moves the atoms and the cell, with the stress corrected for the finite cutoff."}, "structure": {"origin_choice": 2, "cell": {"a": 6.072, "b": 11.436, "c": 6.612}, "sites": [["Mo", "4f", 0.0256, 0.25, 0.2419], ["Br", "2a", 0.25, 0.25, 0.91], ["Br", "2b", 0.25, 0.75, 0.4509], ["Br", "4e", 0.25, 0.0836, 0.4074], ["Br", "4e", 0.25, 0.5963, 0.9115]], "relaxed_in": "optB88-vdW", "starting_structure": "a measured one from the Crystallography Open Database", "before_relaxation": {"space_group": "Pmmn", "origin_choice": 2, "cell": {"a": 6.077, "b": 11.442, "c": 6.605}, "sites": [["Mo", "4f", 0.0135, 0.25, 0.2461], ["Br", "2a", 0.25, 0.25, 0.9273], ["Br", "2b", 0.25, 0.75, 0.4427], ["Br", "4e", 0.25, 0.0896, 0.4069], ["Br", "4e", 0.25, 0.5955, 0.9082]]}}, "values": {"volume_Å3_per_atom": 28.7, "density_g_per_cm3": 4.86, "formation_energy_eV_per_atom": -0.588, "band_gap_eV": 1.22, "least_direct_gap_eV": 1.27, "magnetic_order": "antiferromagnetic", "net_spin_moment_μB_per_formula_unit": 0.0, "largest_atomic_spin_moment_μB": 1.56}, "measured": ["Measured at 298 K: a = 6.077 Å, b = 11.442 Å and c = 6.605 Å (Merlino et al., Chemistry of Materials, 2004; COD 4000455). The relaxed volume is the same. In the measured cell, the relaxed fractional coordinates put every atom within 0.12 Å of its measured place. One Mo atom's nearest Mo in the measured crystal lies at 2.87 Å, and in the relaxed one those two lie 2.73 Å apart. Either the calculation or the measurement may be at fault, since published coordinates are often much less sure than the cell."], "notes_on_the_results": {"notes": ["Relaxed MoBr₃: space group Pmmn, 16 atoms in the primitive cell, 28.70 Å³ per atom, 4.86 g/cm³", "Neighbours: Mo has 6 Br (3 at 2.58 and 3 at 2.63 Å) and 2 Mo at 2.73 and 3.35 Å [MoBr₆ octahedron, angles 84 to 95°]. Br1 has 2 Mo at 2.58 Å (64° apart). Br2 has 2 Mo at 2.63 Å (79° apart). Br3 has 2 Mo at 2.58 Å (64° apart). Br4 has 2 Mo at 2.63 Å (79° apart).", "The strongest bonds, judged by their lengths, form chains, and the shortest contact between those is Br–Br at 3.79 Å.", "DFT ends in this structure both from the starting structure and from a learned potential's guess.", "Formation energy: −0.588 eV per atom, from bcc Mo (space group Im-3m) and solid Br₂ (space group Cmce).", "Magnetism: antiferromagnetic, with no net moment. Spins are opposed in all of the Mo–Mo pairs at 2.73 Å and in all at 3.35 Å. The spins form alternating (110) layers, 2.4 to 3.0 Å apart. The moments within atomic spheres, whose radii are about 0.4 of each atom's shortest bond and so grow with it, are Mo ±1.56 μB.", "This is the lowest state found from 18 collinear starts. On the structure relaxed from parallel spins, rougher runs with fewer k-points give the states these energies in meV per Mo, by the share of Mo–Mo pairs that are opposed: all at 2.78 Å, none at 6.56 Å, all at 6.61 Å and all at 6.65 Å, −61; this order (all at 2.78 Å, all at 6.56 Å, none at 6.61 Å and all at 6.65 Å), −61; all at 2.78 Å, half at 6.56 Å, all at 6.61 Å and half at 6.65 Å, −60; all at 2.78 Å, half at 6.56 Å, none at 6.61 Å and half at 6.65 Å, −60; parallel, 0. With each relaxed and with the full k-points, this state lies 66 meV per Mo below parallel spins. The list leaves out further states, from −60 up.", "Band gap (optB88-vdW): 1.22 eV, indirect, from Γ to the zone-boundary point k = (0.5, 0.5, 0.5). The least direct gap is 1.27 eV, at Γ. Here k is in the reciprocal axes of the conventional cell."]}, "run_times": {"this_calculation": ["VASP, optB88-vdW single point, 60 runs: from 43 s (16 atoms, 24 k-points, light settings) to 9.3 min (32 atoms, 16 k-points, spin-polarised, light settings) on 32 vCPUs, summing to 2.9 h.", "The learned potential PET-OMat, finite-difference Hessian to precondition DFT's relaxation, 23 runs: from 7 s to 10 s (both of those: 16 atoms) on 4 vCPUs (Intel Xeon), summing to 3.2 min.", "VASP, optB88-vdW relaxation, 23 runs: from 3.2 min (16 atoms, 24 k-points, spin-polarised, 3 steps) to 38 min (32 atoms, 12 k-points, spin-polarised, 10 steps) on 32 vCPUs, summing to 3.7 h.", "VASP, optB88-vdW single point with band energies (16 atoms, 48 k-points, bands at 87 k-points, spin-polarised): 5.3 min on 32 vCPUs (AMD EPYC).", "Together these used 215 vCPU-hours."]}}